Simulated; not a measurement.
{"formula": "Mn3O2(BO3)", "space_group": "P2/m", "property": "altermagnetism and spin splitting", "method": {"name": "r²SCAN+U (U = 1.7 eV on Mn)", "program": "dft", "known_error": "Its classing of a given order agreed with a second analysis for all 137 antiferromagnets in our tests, so it is as sure as the calculated order and structure."}, "notes": ["These values belong to the calculated collinear order, which may well not be the real one, and another order would have others.", "The remaining notes are on the crystal's structure and ground state.", "In our tests on oxides of divalent Mn or Ni, the gap in r²SCAN with a U was mostly too narrow, by up to 1.8 eV.", "r²SCAN+U can choose the wrong magnetic order, or give one to a crystal that really has none."], "caution": "The crystal's structure or ground state is in some doubt; see the notes after the results.", "values": {"is_altermagnet": false, "largest_spin_moment_within_a_sphere_μB": 4.21}, "structure": {"cell": {"a": 5.571, "b": 3.028, "c": 11.077, "beta": 96.07}, "sites": [["Mn", "1a", 0, 0, 0], ["Mn", "1c", 0, 0, 0.5], ["Mn", "1d", 0.5, 0, 0], ["Mn", "1h", 0.5, 0.5, 0.5], ["Mn", "2n", 0.2118, 0.5, 0.769], ["B", "2m", 0.2946, 0, 0.259], ["O", "2m", 0.0668, 0, 0.1935], ["O", "2m", 0.3125, 0, 0.3835], ["O", "2m", 0.4991, 0, 0.8006], ["O", "2n", 0.1699, 0.5, 0.5842], ["O", "2n", 0.2589, 0.5, 0.9744]], "relaxed_in": "r²SCAN+U (U = 1.7 eV on Mn)", "starting_structure": "a guess, made by putting other elements into another crystal's structure, and relaxing or resizing it with learned potentials"}, "ground_state": {"method": "r²SCAN+U", "program": "dft", "energy_above_hull_meV_per_atom": 1, "magnetic_order": "antiferromagnetic"}, "notes_on_the_results": {"notes": ["In the calculated order, spins are opposed in all of the Mn1–Mn3 pairs at 2.79 Å and in all of the Mn1–Mn1 pairs at 3.03 Å. An element's sites are numbered as they come in the structure. The real crystal's pattern can be another.", "It isn't an altermagnet, since a translation takes one spin's atoms to the other's, which makes the two spins' bands the same at every k-point. None of the orders that were searched is one.", "The remaining notes are on the crystal's structure and ground state.", "In its magnetic order, a distortion shifts atoms by up to 0.06 Å, which is averaged out in the structure that is given."]}}